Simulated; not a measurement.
{"step": "N(CH3)2* → CH3NCH2* + H*", "face": "Mo(110)", "about": "Part of a network of reactions for the thermal atomic layer deposition of Mo on itself. The slab was cut from the crystal at rev-vdW-DF2's lattice (a = 3.149 Å), and is 6.7 Å thick, with its lowest 50% of atoms held. In rev-vdW-DF2's tests of this slab with Cl, CO and an adatom, a finer k-mesh than the energies' moved an energy of adsorption by up to 0.03 eV (1.5%), a wider cell (where the site was the same) by 0.02 eV (0.8%), and more held layers by 0.02 eV (0.9%), where the percentages are of those energies' mean size. ", "method": "Plane-wave PAW DFT in our DFT code. rev-vdW-DF2 made the structures and vibrations, from starts that learned potentials proposed, and r²SCAN+rVV10, optB88-vdW and RPBE are single points on those structures. optB88-vdW is close kin to rev-vdW-DF2, so their agreement shows little, and RPBE has no dispersion, so it binds large fragments too weakly. A star marks what is adsorbed. Each fragment is alone in its cell on a clean face, where a film that grows is crowded and rough. Energies are electronic, with no zero-point energy unless they say so. The slab is Mo64, with its lowest 32 atoms held, in a cell of 1.12 nm² by 22.5 Å, with a dipole correction. Its k-mesh is 2×2 shifted for structures and 3×3 for energies, which are extrapolated from a Gaussian smearing of 0.2 eV. Each energy had a search for lower electronic states. rev-vdW-DF2's also tested for a magnet, and the other methods have spin only where it found one. Wavenumbers are with the slab held still, so by the reduced mass the stretch of a bond to one of its atoms is too low, by up to about half where that atom is much the lighter. Reactants and products are each at their lowest found, and apart, from runs that aren't among those timed here. Atoms count as bonded within 1.22 times the sum of their covalent radii plus 0.1 Å, and hollows of different stacking aren't told apart.", "search": "The learned potential PET-MAD began 18 scans and 40 guesses with the bonds half made, and refined the lowest, which it also tried at 24 other places. DFT tried 2 of the lowest paths, and a lower one may exist. Moves between sites and conformers are taken to be faster than the step. One calculator jumped between all these structures, which is the likely cause of any warning on its trajectory's energy.", "known_errors": ["Against 15 barriers of small molecules on Ru, Rh, Ir and NiAl, derived from measurements (three are those of functionals that match molecular beams, one of them RPBE), the mean absolute error was 0.41 eV (46% of the mean size) in rev-vdW-DF2, 0.50 (55%) in r²SCAN+rVV10, 0.35 (39%) in optB88-vdW and 0.16 (18%) in RPBE. On average rev-vdW-DF2 put the 7 from the gas 0.56 eV (77%) too low, the 5 splittings on the surface 0.29 eV (31%) too low and the 3 recombinations 0.28 eV (22%) too high. In rev-vdW-DF2, 29 differences between them of over 0.2 eV (0.87 on average) were 58% off, and 86% had the right sign. So rev-vdW-DF2 missed our pass mark (0.2 eV and 25%, with differences under 50% off and 85% right in sign). RPBE met it. Trends between faces are barely tested. No measured case had a halogen, a precursor or a large ligand, or was on Mo or a silicide.", "A random 162 steps were searched again on PET-MAD alone, about three times as hard and from another seed. In rev-vdW-DF2 its top was over 0.1 eV lower (about 14% of a typical barrier) in 24, and that much higher in 11. Only 10 of the lower ones were converged saddles that lead to the products, and those were at most 0.5 eV lower.", "As a test of the program alone, VASP made r²SCAN+rVV10 single points on the same structures for 1099 steps of smaller fragments without spin. Its barriers differed from our DFT code's by a mean 0.004 eV (0.6% of their mean size), and by at most 0.03."], "outcome": "The top is a saddle that was converged on DFT's forces, with a negative curvature along its mode. DFT relaxations from its two sides gave the structures before and after it. Those could stop at 0.05 eV/Å, so either may be a shelf and no true minimum.", "top_above_the_reactants_eV": {"rev-vdW-DF2": 0.67, "r²SCAN+rVV10": 0.65, "optB88-vdW": 0.78, "RPBE": 0.76, "range": "0.13 eV, 18% of their mean size (0.13 eV without RPBE)"}, "reaction_energy_eV": {"rev-vdW-DF2": -0.8, "r²SCAN+rVV10": -0.91, "optB88-vdW": -0.7, "RPBE": -0.68, "range": "0.23 eV, 30% of their mean size (0.21 eV without RPBE)", "signs": "agree"}, "rates": {"about": "By transition-state theory, at kT/h over the highest in free energy of the top and the two sides, with no tunnelling, diffusion or count of equivalent paths. Where two fragments meet, a constant is per site, and is to be multiplied by both coverages. The adsorbate's atoms vibrate harmonically on a rigid slab, with imaginary modes and those under 50 cm⁻¹ raised to that, which understates the entropy of what is loosely bound.", "°C": [200, 300, 400], "forward": {"rev-vdW-DF2_zero_point_change_to_the_top_eV": -0.16, "rev-vdW-DF2_prefactor_over_the_top_at_300_°C_per_s": "3.5e+12", "log10_rate_constant_per_s": {"rev-vdW-DF2": [7.1, 8.1, 8.8], "r²SCAN+rVV10": [7.3, 8.3, 8.9], "optB88-vdW": [5.9, 7.1, 8.0], "RPBE": [6.1, 7.3, 8.1], "range": [1.4, 1.2, 0.9], "range_without_RPBE": [1.4, 1.2, 0.9]}}, "backward": {"rev-vdW-DF2_zero_point_change_to_the_top_eV": 0.0, "rev-vdW-DF2_prefactor_over_the_top_at_300_°C_per_s": "1.3e+13", "log10_rate_constant_per_s": {"rev-vdW-DF2": [-2.6, 0.2, 2.2], "r²SCAN+rVV10": [-3.5, -0.5, 1.5], "optB88-vdW": [-2.6, 0.2, 2.2], "RPBE": [-2.2, 0.5, 2.4], "range": [1.3, 1.0, 0.9], "range_without_RPBE": [0.9, 0.7, 0.7]}}}, "in_rev-vdW-DF2": {"apart": {"N(CH3)2*": "N to 2 Mo", "CH3NCH2*": "C to 3 Mo; H to 1 Mo; N to 2 Mo", "H*": "H to 3 Mo"}, "along_the_path": {"before": {"eV_against_the_top_on_the_structures_mesh": -0.6, "parting_C6–H7_Å": 1.11, "bonded": "N to 2 Mo"}, "top": {"eV_against_the_top_on_the_structures_mesh": 0.0, "parting_C6–H7_Å": 1.4, "bonded": "N to 2 Mo; C to 2 Mo; H to 2 Mo"}, "after": {"eV_against_the_top_on_the_structures_mesh": -1.23, "parting_C6–H7_Å": 2.83, "bonded": "N to 2 Mo; C to 2 Mo; H to 3 Mo; H to 1 Mo"}}, "at_the_top": {"bonds_to_the_slab_Å": {"N5–Mo(s)": [2.18, 2.19], "C6–Mo(s)": [2.4, 2.58], "H7–Mo(s)": [1.97, 2.12]}, "own_bonds_Å": {"C1–H2": 1.1, "C1–H3": 1.1, "C1–H4": 1.1, "C1–N5": 1.47, "N5–C6": 1.42, "C6–H7": 1.4, "C6–H8": 1.13, "C6–H9": 1.1}, "bader_charge_e": -0.67, "bader_charges_e": {"C1": 0.32, "H2": -0.01, "H3": 0.02, "H4": 0.01, "N5": -1.11, "C6": 0.16, "H7": -0.15, "H8": 0.02, "H9": 0.06}, "work_function_eV": {"clean": 4.84, "with_it": 4.15}, "d_band_centre_of_the_bonded_atoms_when_clean_eV": -0.21, "largest_move_of_a_slab_atom_Å": 0.16, "wavenumbers_cm-1": "700i 100 133 187 232 260 326 366 467 638 906 942 1066 1071 1098 1167 1173 1349 1373 1393 1399 1429 2607 2880 2947 2966 2972", "structure_Å": "C1 0.00 0.00 2.88; H2 0.35 0.97 2.49; H3 0.72 -0.33 3.65; H4 -0.99 0.15 3.33; N5 -0.05 -0.99 1.79; C6 -0.76 -2.18 2.11; H7 -1.82 -2.58 1.28; H8 -0.13 -3.11 2.14; H9 -1.39 -2.12 3.01; Mo(s) -1.50 -1.00 0.15; Mo(s) 1.29 -1.12 0.08; Mo(s) -0.52 -3.67 0.01"}}, "run_times": ["a search for a fragment's poses with the learned potential PET-MAD (73 atoms): 129 s on 16 vCPUs (AMD EPYC).", "a search for a step's saddles with the learned potential PET-MAD (73 atoms): 282 s on 16 vCPUs (AMD EPYC).", "rev-vdW-DF2 search for a saddle and its ends in our DFT code, with the learned potential PET-MAD choosing the steps (73 atoms): 493 s on 16 vCPUs (AMD EPYC).", "rev-vdW-DF2 relaxation of a slab in our DFT code (64 atoms): 29 s on 16 vCPUs (AMD EPYC).", "rev-vdW-DF2 single point on a slab in our DFT code, with a search for lower electronic states, 3 runs (64 to 73 atoms): 19 to 252 s each on 16 vCPUs (AMD EPYC).", "r²SCAN+rVV10 single point on a slab in our DFT code, with a search for lower electronic states, 2 runs (64 to 73 atoms): 111 to 123 s each on 16 vCPUs (AMD EPYC).", "optB88-vdW single point on a slab in our DFT code, with a search for lower electronic states, 2 runs (64 to 73 atoms): 37 to 57 s each on 16 vCPUs (AMD EPYC).", "RPBE single point on a slab in our DFT code, with a search for lower electronic states, 2 runs (64 to 73 atoms): 32 to 33 s each on 16 vCPUs (AMD EPYC).", "rev-vdW-DF2 force constants of an adsorbate by finite differences in our DFT code, 2 runs (73 atoms): 353 to 380 s each on 16 vCPUs (AMD EPYC)."]}